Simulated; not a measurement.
{"formula": "Y2Pt4Zn3Ga", "space_group": "P-4m2", "property": "plasma frequency and Fermi velocity", "method": {"name": "r²SCAN", "program": "The DFT code and BoltzTraP2 26.3.1", "known_error": "In our tests on 28 metals, its plasma frequencies missed the measured ones by 13% in the median and were mostly too high, most of all in the magnets Fe and FeSn, at 1.7 and 2.6 times the measured."}, "notes": ["BoltzTraP2 interpolated the bands from 735 irreducible k-points. The sums over the Fermi surface are at 300 K, without spin–orbit coupling. The plasma frequency is Drude's, unscreened. All electrons are taken to have one mean free path λ, which isn't calculated. Correlations that make electrons heavier are left out."], "structure": {"cell": {"a": 4.088, "c": 10.824}, "sites": [["Y", "2g", 0, 0.5, 0.2404], ["Pt", "1a", 0, 0, 0], ["Pt", "1b", 0.5, 0.5, 0], ["Pt", "2g", 0, 0.5, 0.6396], ["Zn", "1c", 0.5, 0.5, 0.5], ["Zn", "2g", 0, 0.5, 0.8657], ["Ga", "1d", 0, 0, 0.5]], "relaxed_in": "r²SCAN", "starting_structure": "a calculated one from the Alexandria database"}, "values": {"plasma_frequency_eV": 4.93, "rms_fermi_velocity_1e5_m_per_s": 6.07, "resistivity_times_mean_free_path_1e-16_ohm_m2": 12.8, "lowest_plasma_frequency_eV": 4.48, "highest_plasma_frequency_eV": 5.13, "resistivity_times_mean_free_path_along_best_axis_1e-16_ohm_m2": 11.2, "resistivity_times_mean_free_path_along_worst_axis_1e-16_ohm_m2": 18.0}, "ground_state": {"method": "r²SCAN", "program": "dft", "energy_above_hull_meV_per_atom": 62, "magnetic_order": "none"}, "notes_on_the_results": {"notes": ["The plasma frequency is 5.13 eV in the ab plane and 4.48 along c, with a root mean square of 4.93. On their own k-mesh, these sums have 0.46 states per eV and atom at the Fermi level.", "The resistivity times λ is 11.2 × 10⁻¹⁶ Ω m² in the ab plane and 18.0 along c, with a harmonic mean of 12.8."]}, "run_times": {"this_property": ["r²SCAN single point with band energies (10 atoms, 256 k-points, bands at 50 k-points): 35 s on 4 vCPUs (Intel Xeon).", "r²SCAN single point with band energies, 6 runs (10 atoms, 256 k-points): from 9 s (bands at 126 k-points) to 33 s (bands at 320 k-points) on 16 vCPUs, summing to 2.4 min.", "BoltzTraP2, band interpolation and Boltzmann transport, 4 runs (10 atoms, 9 bands): from 6 s (50 irreducible k-points) to 10 s (735 irreducible k-points) on 4 vCPUs (Intel Xeon), summing to 32 s.", "Together these used 42 vCPU-minutes."]}}